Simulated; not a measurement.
{"formula": "Au2NpBr6", "space_group": "C2/c", "property": "Mössbauer parameters", "of": {"nucleus": "197Au"}, "method": {"name": "r²SCAN+rVV10", "program": "dft", "known_error": "Those of linear gold(I) were 11 to 38% too small, and those of square-planar gold(III) up to 1.9 mm/s off, most of all where the measured one is near zero. These runs use the DFT code's usual PAW data, as the ground state did."}, "notes": ["The hyperfine field rests on the calculated magnetic order, leaves out its orbital and dipolar parts, which can be as large, and isn't given as a value. It has hardly been tested at this nucleus, and may be several times off.", "Spin–orbit coupling is left out, which can move the gradients at and beside Au and Np. In our tests it moved some heavy elements' by next to nothing, and Bi's in Bi₂Se₃ by over half.", "The gradients are those of the magnetic state, whose order, uneven filling of the orbitals or slight distortion can give a site a gradient or an asymmetry that the structure's symmetry forbids.", "The remaining notes are on the crystal's structure and ground state.", "A partly filled 5f shell has several states in r²SCAN, and a calculation can end in one that is up to 0.1 eV per atom above the lowest, with another gap and another ranking of the magnetic orders.", "The ground state's moments on neptunium are the spins alone, without the orbital moments that spin–orbit coupling brings. The real moments on neptunium, and their order, may be quite different, or they may vanish.", "r²SCAN puts the filled 5f levels of neptunium too high and the empty ones too low, so the real gap may be much wider than r²SCAN's, as it was by 1.5 to 2 eV in our tests of three dioxides.", "r²SCAN+rVV10 can choose the wrong magnetic order, or give one to a crystal that really has none."], "caution": "The crystal's structure or ground state is in some doubt; see the notes after the results.", "structure": {"cell": {"a": 13.136, "b": 12.826, "c": 6.894, "beta": 98.01}, "sites": [["Au", "8f", 0.1118, 0.002, 0.333], ["Np", "4e", 0, 0.4026, 0.25], ["Br", "8f", 0.1212, 0.4318, 0.6195], ["Br", "8f", 0.124, 0.1329, 0.59], ["Br", "8f", 0.1258, 0.2673, 0.1156]], "relaxed_in": "r²SCAN+rVV10", "starting_structure": "a calculated one from the Alexandria database"}, "values": {"sites": {"Au": {"isomer_shift_mm_per_s": null, "quadrupole_splitting_mm_per_s": -3.4, "Vzz_1e21_V_per_m2": -31.4, "asymmetry": 0.37, "Vzz_axis": "towards a neighbouring Br", "contact_hyperfine_field_T": null}}}, "ground_state": {"method": "r²SCAN+rVV10", "program": "dft", "energy_above_hull_meV_per_atom": 57, "magnetic_order": "ferromagnetic", "kind_of_order_is_decided_in_this_method": false}, "notes_on_the_results": {"notes": ["The parameters are for atoms at rest. Velocities are for the γ ray of 77.3 keV. The splitting has the sign of eQVzz, for the ground level's tabulated quadrupole moment Q of +547 mb (Stone, IAEA, INDC(NDS)-0833, 2021).", "At Au the isomer shift comes out as −0.36 mm/s.", "At Au the calculation gives a contact hyperfine field of −4.0 T, counted as positive along the crystal's net spin moment.", "By Löwdin's projections in the DFT code, Au's d orbitals hold 9.75 electrons, and dxy + dx²−y² − (dxz + dyz)/2 − dz² is +0.20, with z along the axis of Vzz. These counts move charge from anions to cations, so they compare only between sites with like neighbours, and to about 0.03 electron. A positive imbalance makes Vzz more positive, but uneven p orbitals, which aren't counted, often outweigh it.", "The isomer shift is against a source in Pt, from the density at the nucleus by a straight line that is fitted to the measured shifts of 12 sites. It misses those by nearly a fifth of their range, so the shift isn't given as a value.", "The remaining notes are on the crystal's structure and ground state.", "The crystal's relaxation moved far from the starting structure.", "The magnetic order is undecided, since the lowest states are too close to rank with confidence.", "The magnetic order is in doubt, since the runs that ranked the orders may have filled the orbitals differently."]}, "run_times": {"this_property": ["r²SCAN+rVV10 single point with electric field gradients, 3 runs (18 atoms, 75 k-points, spin-polarised): 56 s to 1.7 min each on 16 vCPUs (Intel Xeon), summing to 4.2 min.", "r²SCAN+rVV10 search for the lowest filling of the orbitals with electric field gradients (18 atoms, 75 k-points, spin-polarised): 5.7 min on 16 vCPUs (Intel Xeon).", "r²SCAN+rVV10 single point (18 atoms, 75 k-points, spin-polarised): 3.8 min on 16 vCPUs (Intel Xeon).", "Together these used 3.7 vCPU-hours."]}}